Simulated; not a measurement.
{"formula": "Ag2MgGeS4", "space_group": "Pmn2_1", "property": "second-order optical susceptibility", "method": {"name": "r²SCAN perturbation theory to third order, for the electrons at low frequency with the ions held", "program": "The DFT code, with our own scripts for the figures over directions", "known_error": "In our tests on 17 crystals with gaps over 1.5 eV in r²SCAN, a main entry was typically 15% from the one measured with infrared light and at worst 3 times it, in NaNO₂, and small entries were far rougher."}, "notes": ["The response has local fields but no excitons, and keeps r²SCAN's own gap, which is about 1.5 eV on its k-mesh, though a mesh can miss the band edges.", "d is half of χ⁽²⁾, in Voigt's notation with x, y and z along a, b and c. Symmetry, and Kleinman's at low frequency, gives the entries that aren't listed, and all change sign in the inverted crystal.", "A powder's d is Kurtz and Perry's root mean square over orientations, which ignores phase matching. The largest d is a size, without its sign.", "The remaining notes are on the crystal's structure and ground state.", "r²SCAN puts Cu's and Ag's filled d levels too high, so such a compound's gap is typically 0.6 to 1.1 eV too narrow, and can close."], "values": {"powder_d_pm_per_V": 7.01, "largest_d_with_pump_and_harmonic_polarised_alike_pm_per_V": 15.8, "light_polarised_for_that_d": "along c", "d_pm_per_V": {"d33": 15.8, "d32": -5.49, "d31": 1.07}, "refractive_indices_for_light_polarised": {"along a": 2.292, "along b": 2.398, "along c": 2.406}, "miller_ratio_pm_per_V": 0.072}, "structure": {"cell": {"a": 7.688, "b": 7.071, "c": 6.581}, "sites": [["Ag", "4b", 0.2413, 0.174, 0], ["Mg", "2a", 0, 0.3541, 0.4787], ["Ge", "2a", 0, 0.6713, 0.9849], ["S", "2a", 0, 0.3826, 0.8527], ["S", "2a", 0, 0.6659, 0.3224], ["S", "4b", 0.2366, 0.8291, 0.8824]], "relaxed_in": "r²SCAN", "starting_structure": "a calculated one from the Alexandria database"}, "ground_state": {"method": "r²SCAN", "program": "dft", "energy_above_hull_meV_per_atom": 8, "magnetic_order": "none"}, "notes_on_the_results": {"notes": ["Miller's ratio is the powder's d over the cube of the mean linear susceptibility. The run bounds its own numerical error at 0.06 pm/V in an entry of d."]}, "run_times": {"this_property": ["r²SCAN DFPT Raman tensors and χ⁽²⁾ with their ground state (16 atoms, 48 k-points, 252-point k-mesh for the density and further k-points of its own for the field's response): 4.4 min on 16 vCPUs (AMD EPYC)."]}}